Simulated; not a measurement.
{"formula": "Ni2Cu2Ga", "space_group": "C2/m", "property": "plasma frequency and Fermi velocity", "method": {"name": "r²SCAN", "program": "The DFT code and BoltzTraP2 26.3.1", "known_error": "In our tests on 28 metals, its plasma frequencies missed the measured ones by 13% in the median and were mostly too high, most of all in the magnets Fe and FeSn, at 1.7 and 2.6 times the measured."}, "notes": ["BoltzTraP2 interpolated the bands from 2654 irreducible k-points. The sums over the Fermi surface are at 300 K, without spin–orbit coupling. The plasma frequency is Drude's, unscreened. All electrons are taken to have one mean free path λ, which isn't calculated. Correlations that make electrons heavier are left out."], "structure": {"cell": {"a": 7.767, "b": 3.623, "c": 5.476, "beta": 132.28}, "sites": [["Ni", "4i", 0.4005, 0, 0.1969], ["Cu", "4i", 0.1946, 0, 0.5968], ["Ga", "2a", 0, 0, 0]], "relaxed_in": "r²SCAN", "starting_structure": "a calculated one from the Alexandria database"}, "values": {"plasma_frequency_eV": 6.47, "rms_fermi_velocity_1e5_m_per_s": 5.9, "resistivity_times_mean_free_path_1e-16_ohm_m2": 7.21, "lowest_plasma_frequency_eV": 6.29, "highest_plasma_frequency_eV": 6.62, "resistivity_times_mean_free_path_along_best_axis_1e-16_ohm_m2": 6.9, "resistivity_times_mean_free_path_along_worst_axis_1e-16_ohm_m2": 7.59}, "ground_state": {"method": "r²SCAN", "program": "dft", "energy_above_hull_meV_per_atom": 75, "magnetic_order": "none"}, "notes_on_the_results": {"notes": ["The plasma frequency is 6.62 eV along a, 6.48 along b and 6.29 normal to the ab plane, with a root mean square of 6.47. On their own k-mesh, these sums have 0.52 states per eV and atom at the Fermi level.", "The resistivity times λ is 6.90 × 10⁻¹⁶ Ω m² at 15° from the normal to the ab plane, 7.17 along b and 7.59 at 15° from a, with a harmonic mean of 7.21."]}, "run_times": {"this_property": ["r²SCAN single point with band energies, 3 runs (5 atoms, 864 k-points): from 15 s to 22 s (both of those: bands at 320 k-points) on 4 vCPUs (Intel Xeon), summing to 57 s.", "r²SCAN single point with band energies, 3 runs (5 atoms, 864 k-points): from 8 s (bands at 1,327 k-points) to 22 s (bands at 922 k-points) on 16 vCPUs (Intel Xeon), summing to 47 s.", "BoltzTraP2, band interpolation and Boltzmann transport, 3 runs (5 atoms, 5 bands): from 13 s (352 irreducible k-points) to 41 s (2,654 irreducible k-points) on 4 vCPUs (Intel Xeon), summing to 67 s.", "Together these used 21 vCPU-minutes."]}}